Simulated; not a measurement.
{"formula": "CaY2F8", "space_group": "Fmm2", "property": "effective masses", "method": {"name": "r²SCAN without spin–orbit coupling or phonons, as the bare bands' conductivity masses, averaged over each edge's carriers at 300 K", "program": "The DFT code and BoltzTraP2 26.3.1", "known_error": "We have no test on bands as narrow as its holes', whose masses depend strongly on the functional, and whose real carriers often hop as small polarons, while in our tests the electrons' masses of 12 semiconductors were 8% off HSE06's."}, "notes": ["A carrier's mass is the harmonic mean over directions.", "The distance to the next band is the least at one k-point, among the states within 0.1 eV of the edge.", "Values are capped at 50 mₑ. A heavier mass is only rough, and the interpolation's noise can make it far too light.", "Coordinates of k are in the reciprocal axes of the conventional cell.", "The remaining notes are on the crystal's structure and ground state.", "The gap of a halide in r²SCAN is typically 25 to 35% too narrow, by our tests."], "structure": {"cell": {"a": 7.135, "b": 10.721, "c": 8.369}, "sites": [["Ca", "4a", 0, 0, 0], ["Y", "8c", 0, 0.1791, 0.4068], ["F", "4a", 0, 0, 0.2593], ["F", "4a", 0, 0, 0.5527], ["F", "8c", 0, 0.2281, 0.1462], ["F", "16e", 0.1922, 0.1404, 0.8957]], "relaxed_in": "r²SCAN", "starting_structure": "a calculated one from the Alexandria database"}, "values": {"electron_mass_mₑ": 0.65, "electron_masses_by_direction_mₑ": {"along c": 0.62, "along a": 0.63, "along b": 0.69}, "electron_density_of_states_mass_mₑ": 0.64, "effective_density_of_conduction_states_at_300_K_per_cm3": 1.3e+19, "conduction_bottom_at": "Γ", "distance_to_the_next_conduction_band_eV": 0.53, "hole_mass_mₑ": 24, "hole_masses_by_direction_mₑ": {"along b": 14, "along c": 19, "along a": "over 50"}, "hole_density_of_states_mass_mₑ": 22, "effective_density_of_valence_states_at_300_K_per_cm3": 2.5e+21, "valence_top_at": "near k = (0.67, 0, 0)", "distance_to_the_next_valence_band_eV": 0.04}, "ground_state": {"method": "r²SCAN", "program": "dft", "energy_above_hull_meV_per_atom": 52, "magnetic_order": "none"}, "notes_on_the_results": {"notes": ["Holes, whose edge lies at a point near k = (0.67, 0, 0): 14.3 mₑ along b, 19.3 along c and 220 along a, with a harmonic mean of 23.7. Their density-of-states mass, with all bands and valleys, is 21.5 mₑ. At the edge's own wavevector, the next band lies 0.15 eV lower. Among the states within 0.1 eV of the edge, that vertical distance falls to about 0.04 eV."]}, "run_times": {"this_property": ["r²SCAN single point with band energies, 3 runs (11 atoms, 75 k-points): from 13 s (bands at 1 k-point) to 30 s (bands at 91 k-points) on 4 vCPUs (AMD EPYC), summing to 59 s.", "r²SCAN single point with band energies, 3 runs (11 atoms, 75 k-points): from 11 s (bands at 182 k-points) to 13 s (bands at 320 k-points) on 16 vCPUs (AMD EPYC), summing to 35 s.", "BoltzTraP2, band interpolation and Boltzmann transport (11 atoms, 7 bands, 296 irreducible k-points): 7 s on 4 vCPUs (AMD EPYC).", "Together these used 14 vCPU-minutes."]}}